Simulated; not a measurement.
{"formula": "LaPt4Zn", "space_group": "F-43m", "property": "Bader charges", "method": {"name": "r²SCAN, with Bader's analysis of the density", "program": "our DFT code", "known_error": "In our tests on over 100 crystals, our DFT code's and VASP's mean charges of an element differed by 0.01 e in the median, and by about 0.3 e at most, in perchlorates, where our DFT code's match a calculation with all the electrons."}, "notes": ["A Bader charge is not an oxidation state: in a salt it's usually smaller, and in an alloy it also counts how the atoms share the space.", "Our own script averages the atoms' charges, and gives any maximum of the density on a bond between two like atoms of a non-metal or metalloid to those atoms.", "Electrons between the atoms, as in an electride, count as an atom's unless the density has a maximum there.", "The values leave out spin–orbit coupling."], "structure": {"cell": {"a": 7.614}, "sites": [["La", "4a", 0, 0, 0], ["Pt", "16e", 0.6241, 0.6241, 0.6241], ["Zn", "4c", 0.25, 0.25, 0.25]], "relaxed_in": "r²SCAN", "starting_structure": "a calculated one from the Alexandria database"}, "values": {"mean_charges_e": {"La": 1.67, "Pt": -0.52, "Zn": 0.41}, "mean_basin_volumes_Å3": {"La": 18.8, "Pt": 19.1, "Zn": 15.3}}, "ground_state": {"method": "r²SCAN", "program": "our DFT code", "energy_above_hull_meV_per_atom": 81, "magnetic_order": "none"}, "notes_on_the_results": {"notes": ["The remaining notes are on the crystal's structure and ground state.", "The crystal lies 81 meV per atom above another structure of this formula, one built by analogy with a form of LaNi₄Al, in space group Cmmm."]}, "run_times": {"this_property": ["Our DFT code, r²SCAN single point with Bader charges (6 atoms, 9×9×9 k-mesh): 11 s on 4 vCPUs (Intel Xeon)."]}}